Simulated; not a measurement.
{"formula": "MgIn12Ga6", "space_group": "R-3", "property": "relaxed structure and formation energy", "method": {"name": "r²SCAN", "program": "dft", "known_error": "On alloys and other crystals with few anions or none in our tests, it missed measured formation enthalpies by 0.05 eV per atom and volumes by 1.5% on average. Its competing phases and elements may have used any of our builds. Put on one zero, their energies agreed within 0.13 meV per atom in nine of ten, but about one magnetic run in fifty ended in another state."}, "notes": ["DFT took every step of the relaxation. No distortion of lower symmetry was looked for, except any that an order of spins or orbitals brings, so the crystal may be unstable against one.", "The hull is built from a list of measured and predicted phases of these elements, in the same method. Most of those were relaxed by a learned potential and then loosely by DFT, which in a few left the potential's cell as it was.", "The states at the Fermi level are averaged over about 0.1 eV.", "A label such as In1 counts that element's sites, in the structure's order.", "The formation energy is relative to hcp Mg, tetragonal In and α-Ga.", "Our list of phases has no other structure of this formula, so none was compared."], "caution": "Some of these results are doubtful; see the notes after them.", "structure": {"cell": {"a": 11.876, "c": 11.605}, "sites": [["Mg", "3a", 0, 0, 0], ["In", "18f", 0.0597, 0.4459, 0.6171], ["In", "18f", 0.0049, 0.8469, 0.2887], ["Ga", "18f", 0.0251, 0.2288, 0.4638]], "relaxed_in": "r²SCAN", "before_relaxation": {"source": "a calculated one from the Alexandria database", "space_group": "R-3", "cell": {"a": 12.178, "c": 11.039}, "sites": [["Mg", "3a", 0, 0, 0], ["In", "18f", 0.0394, 0.4736, 0.628], ["In", "18f", 0.0833, 0.9034, 0.2537], ["Ga", "18f", 0.0157, 0.2353, 0.5106]]}}, "values": {"formation_energy_eV_per_atom": 0.053, "energy_above_hull_meV_per_atom": 91, "cohesive_energy_eV_per_atom": 2.45, "band_gap_eV": 0.0, "states_at_fermi_level_per_eV_per_atom": 0.44, "unenhanced_sommerfeld_coefficient_mJ_per_K2_per_mol_of_atoms": 1.04, "density_g_per_cm3": 6.4, "volume_Å3_per_atom": 24.87, "magnetic_order": "none", "dimensions_of_bonding": 3, "is_polar": false, "nearest_neighbours_Å": {"Ga–Ga": 2.71, "In–Ga": 2.9, "Mg–In": 3.04}, "neighbours": {"Mg": "6 In at 3.04 Å", "In1": "2 Ga at 2.90 and 2.99 Å, 6 In at 3.04 to 3.59 Å and 1 Mg at 3.04 Å", "In2": "4 Ga at 2.90 to 3.24 Å and 5 In at 3.04 to 3.35 Å", "Ga": "2 Ga at 2.71 Å and 6 In at 2.90 to 3.24 Å"}, "lowest_mixture_of_other_formulas": [{"formula": "In", "space_group": "Cmce", "share_of_atoms": 0.632, "formation_energy_eV_per_atom": -0.019, "lies_below_the_elements_reference": true, "structure_is_by_analogy": true}, {"formula": "Mg2Ga5", "space_group": "I4/mmm", "share_of_atoms": 0.184, "formation_energy_eV_per_atom": -0.137, "structure_is_from": "the Materials Project"}, {"formula": "Ga", "share_of_atoms": 0.184}], "energy_above_that_mixture_meV_per_atom": 91}, "notes_on_the_results": {"notes": ["The crystal's relaxation moved far from the starting structure.", "No moments survive from a start with parallel spins."]}, "run_times": {"relaxation_and_ground_state": ["The learned potential PET-MAD, first guess at the structure, which DFT may not use (19 atoms): 12 s on 4 vCPUs (AMD EPYC).", "r²SCAN single point, 4 runs (19 atoms): from 15 s (81 k-points, light settings) to 24 s (3×3×3 k-mesh, spin-polarised) on 4 vCPUs (Intel Xeon), summing to 78 s.", "r²SCAN single point, 4 runs (19 atoms): from 5 s (81 k-points, spin-polarised, light settings) to 16 s (250 k-points) on 16 vCPUs, summing to 39 s.", "r²SCAN relaxation, 4 runs (19 atoms): from 10 s (100 k-points, 6 steps) to 59 s (100 k-points, 16 steps) on 16 vCPUs, summing to 2.5 min.", "r²SCAN single point with band energies (19 atoms, 5×5×5 k-mesh, bands at 108 k-points): 37 s on 16 vCPUs (Intel Xeon).", "Together these used 67 vCPU-minutes."]}}